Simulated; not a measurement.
{"formula": "Pt3Te4", "space_group": "R-3m", "property": "phonon-limited electrical resistivity", "method": {"name": "Harmonic phonons and their coupling to the electrons by linear response in PBEsol, with spin–orbit coupling, and then the Boltzmann equation, whose result our own script scales to the converged plasma energy", "program": "dft", "known_error": "In our tests on 16 heavy metals it gave 0.6 to 1.3 times the measured resistivities, and typically 0.85 times."}, "notes": ["The mesh of phonons stands for a supercell 15 Å wide. The electrons' smearing of 0.4 eV, with which the phonons were calculated, can hide a weak charge-density wave. For the sums over the Fermi surface, the phonons and their coupling were interpolated onto a much denser mesh.", "The resistivity that is given without an axis is the inverse of the conductivity's mean over directions, the mean free path is a mean too, and the plasma energy a root mean square.", "The wire is a square one along the best of three directions at right angles, whose walls scatter every electron diffusely. Wires in other directions may differ: in our two tests on cubic metals, they gave up to 7% more in NiAl, and about twice as much in ReO₃.", "In our tests on 19 superconductors, which were without spin–orbit coupling, λ in PBEsol missed the value inferred from experiment by a factor of 1.4 on average.", "It's in PBEsol since the DFT code's linear response in r²SCAN doesn't take spin–orbit coupling."], "caution": "Some of these results are doubtful; see the notes after them.", "structure": {"cell": {"a": 3.996, "c": 35.965}, "sites": [["Pt", "3a", 0, 0, 0], ["Pt", "6c", 0, 0, 0.1464], ["Te", "6c", 0, 0, 0.2949], ["Te", "6c", 0, 0, 0.4459]], "relaxed_in": "r²SCAN+rVV10", "starting_structure": "a measured one from the Crystallography Open Database"}, "values": {"resistivity_300K_microohm_cm": 17, "resistivity_by_axis_300K_microohm_cm": {"a": 13, "c": 40}, "resistivity_rise_300K_percent_per_K": 0.35, "resistivity_77K_microohm_cm": 3.3, "resistivity_of_8nm_wire_along_best_of_three_axes_300K_microohm_cm": 31, "current_weighted_mean_free_path_300K_nm": 12, "drude_lifetime_300K_fs": 15, "electronic_thermal_conductivity_by_wiedemann_franz_300K_W_per_m_K": 43, "plasma_energy_eV": 4.3, "plasma_energy_by_axis_eV": {"a": 4.9, "c": 3.0}, "root_mean_square_fermi_speed_1e6_m_per_s": 0.72, "states_of_both_spins_at_fermi_level_per_eV_per_atom": 0.32, "electron_phonon_coupling_lambda": 0.29, "transport_electron_phonon_coupling": 0.27, "phonon_energy_below_which_half_of_the_transport_coupling_lies_meV": 12, "phonon_energy_below_which_half_of_the_resistivity_at_77K_lies_meV": 9.6}, "measured": ["The measured resistivity is about 26 μΩ cm, in the basal plane, at room temperature, by a four-point probe, on a single crystal (Boukhvalov et al., The Journal of Physical Chemistry Letters, 2021).", "A measured resistivity includes scattering by defects, and in a magnet by spins.", "Measured: resistivity 26 μΩ cm (trigonal layered mitrofanovite, single crystal, in the basal plane, 295 K, four-point probe)."], "ground_state": {"method": "r²SCAN+rVV10", "program": "dft", "energy_above_hull_meV_per_atom": 0, "magnetic_order": "none"}, "notes_on_the_results": {"notes": ["The values aren't for the structure given, but for the one to which it relaxes again in PBEsol without dispersion forces or spin–orbit coupling, where its volume is 2.3% smaller and its cell's proportions change by 2%.", "In μΩ cm, the resistivity is 1207 times the transport coupling, λ_tr, over the square of the plasma energy in eV, times 0.98 for how fully 300 K excites the phonons, and times 1.00 for the rest: the current favours the states that scatter least, and the bands change within kT of the Fermi level. The rise with temperature and the value at 77 K are by Ziman's formula, which at 77 K lay 10 to 80% above the full Boltzmann equation in our tests.", "The mean free path isn't scaled to the converged plasma energy, and its convergence with the mesh for the Fermi surface wasn't checked. With an eighth of the points on the mesh for the Fermi surface, the resistivity comes out 2% higher, and changes by up to 2% along single directions, and the wire's differs by 17%. The full mesh's density of states is within 3% of the converged one. The phonons' own mesh wasn't refined. At q = (0, 0, 1.5) and q = (0.5, 0, 0.5) in the reciprocal axes of the cell that is given, where a distortion would double the primitive cell, the phonons are merely interpolated, so an instability there could be missed."]}, "run_times": {"this_property": ["PBEsol single point (7 atoms, 64 k-points): 5 s on 4 vCPUs (AMD EPYC).", "PBEsol relaxation (7 atoms, 338 k-points, 6 steps): 15 s on 4 vCPUs (AMD EPYC).", "PBEsol relaxation (7 atoms, 675 k-points, 5 steps): 11 s on 16 vCPUs (AMD EPYC).", "PBEsol+SOC DFPT electron–phonon coupling with its ground state, Boltzmann resistivity and Eliashberg equations (7 atoms, 128 k-points, 16-point q-mesh, 3,456-point fine k- and q-mesh): 7.2 h on 60 vCPUs (Intel Xeon).", "Together these used 430 vCPU-hours."]}}